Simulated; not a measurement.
{"formula": "YMn2BC", "space_group": "Cm", "property": "magnetic moments under pressure", "method": {"name": "r²SCAN, from cells of slightly less and more volume with the shape and atoms relaxed, at 0 K", "program": "dft", "known_error": "In our tests of r²SCAN on three strongly magnetic metals, the net moment's fall with pressure was within 12% of the measured one in two of them, but three times too small in YFe₂, and in 29 crystals whose d ln m/d ln V was 1 or more, another meta-GGA found no magnetic order in half, and typically differed by a factor of two in the rest."}, "notes": ["r²SCAN can give V, Cr or Mn moments that are too large, or that the real metal lacks, and may then make it far too soft. In one test, on ten metals in which a third or more of the atoms were of those elements and had at least 1 μB, three bulk moduli were 24 to 43% below the measured ones, and the rest within 18%.", "The remaining notes are on the crystal's structure and ground state.", "The crystal's structure is within 0.1 Å of space group C2/m.", "r²SCAN can give a metal moments that are too large, or that the real one lacks, and can choose the wrong order."], "caution": "The crystal's structure or ground state is in some doubt; see the notes after the results.", "values": {"log_moment_slope_with_log_volume": 2.1, "hydrostatic_bulk_modulus_GPa": 136}, "structure": {"cell": {"a": 10.265, "b": 3.516, "c": 6.809, "beta": 91.47}, "sites": [["Y", "2a", 0, 0, 0], ["Y", "2a", 0.0871, 0, 0.4952], ["Mn", "2a", 0.3626, 0, 0.3123], ["Mn", "2a", 0.3716, 0, 0.6831], ["Mn", "2a", 0.7202, 0, 0.8147], ["Mn", "2a", 0.7208, 0, 0.1841], ["B", "2a", 0.2783, 0, 0.9645], ["B", "2a", 0.8153, 0, 0.5257], ["C", "2a", 0.5398, 0, 0.2498], ["C", "2a", 0.5452, 0, 0.7484]], "relaxed_in": "r²SCAN", "starting_structure": "a calculated one from the Alexandria database"}, "ground_state": {"method": "r²SCAN", "program": "dft", "energy_above_hull_meV_per_atom": 54, "magnetic_order": "ferrimagnetic"}, "notes_on_the_results": {"notes": ["With 2% less and more volume (steps of 0.02 in ln V), and the shape and atoms relaxed, in the same magnetic order, the pressure changes by +2.85 and −2.60 GPa, which is a bulk modulus of 136 GPa. Each 1% of volume changes a by 0.35%, b by 0.30% and c by 0.35%, and the angles too.", "The integral of the spin density's size, which is 1.01 μB per atom, changes by −4.35% when squeezed and by +4.06% when stretched, so d ln m/d ln V is 2.10. The net moment changes by −0.028 and +0.027 μB per formula unit.", "The remaining notes are on the crystal's structure and ground state.", "The crystal's relaxation began in space group Cmcm with 10 atoms in the primitive cell, and didn't keep that symmetry.", "Against the structure on which the magnetic orders were first compared, the lowest one's relaxation strains the crystal by up to 1.6% and shifts atoms by up to 0.23 Å."]}, "run_times": {"this_property": ["r²SCAN relaxation in a fixed cell, 7 runs (10 atoms, 750 k-points, spin-polarised): from 1.9 min (4 steps) to 3.8 min (6 steps) on 16 vCPUs (Intel Xeon), summing to 18 min."]}}